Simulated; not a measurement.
{"material": "Im-3m Nb(110) on Pm-3m YPt₃(110)", "family": "joints between two conductors", "design": {"substrate": "YPt3", "film": "Nb", "fit": 1}, "method": "One abrupt interface between two stoichiometric slabs in vacuum, at 0 K, with the film strained to the substrate. Indices are on the axes of each space group's standard setting. Each crystal was relaxed beforehand in r²SCAN+rVV10 in VASP. The learned potential PET-MAD ranked its faces and endings, and with D3 chose the arrangement, and but for magnetic metals and some other magnets set the film's thinning and inner displacements and each slab's far face, which DFT holds as they are. r²SCAN+rVV10 in our DFT code (PAW, 480 eV, dipole correction) relaxed up to 6 Å on each side of the interface, and the same atoms of each slab alone, for up to three pairs of endings. The values are those of the pair with the highest work of separation less the cost of its two cuts, which is the potential's less what the bare slabs gain in DFT.", "check_against_measurements": {"summary": "The works were compared with published values for 30 pairs. The 6 pairs of solid elements, whose values rest on estimated surface energies, were 0.27 J/m² off (root mean square), but the 24 of a metal on a carbide, nitride or boride, mostly measured as liquid drops and then raised by 28% (the median by which the solid metals' calculated surface energies exceed their liquids' measured surface tensions), were 1.3 J/m² too high on average, and their differences hardly beat predicting none (1.15 against 1.26 J/m²). The work functions of 41 faces, nearly all of elements, were 0.31 eV off, and 0.11 eV too low on average. Works between other compounds, and the distance, are unchecked. About a fifth of the library was added after this comparison: most of its magnets, ordered alloys and semimetals, every crystal of over 24 atoms, and those with Pr, Nd or a noble gas.", "properties": {"work of separation": {"bar": "missed, with an error in a change of 1.18 J/m², against a bar of 0.45 and 1.44 for predicting no change", "least_change_taken_as_resolved": "1.45 J/m²"}, "contact potential": {"bar": "missed, with an error in a change of 0.41 eV, against a bar of 0.30 and 0.82 for predicting no change", "least_change_taken_as_resolved": "0.45 eV"}}}, "warnings": ["Nothing tests how far the two crystals would react in time, or whether this interface could be grown. Other faces, endings or oxygen contents can give very different values."], "substrate": {"formula": "YPt3", "space_group": "Pm-3m", "lattice_lengths_A": [4.088, 4.088, 4.088], "face": "(110)", "cells_in_the_ending": 1, "outer_planes_before_relaxing": "Pt₂, YPt at 1.4 Å, Pt₂ at 2.9 Å", "on_the_relaxed_bare_face": "each element's outermost atom lies at a depth of 0.0 Å for Pt and 1.2 Å for Y", "bare_work_function_eV": 4.91}, "film": {"formula": "Nb", "space_group": "Im-3m", "lattice_lengths_A": [3.294, 3.294, 3.294], "face": "(110)", "cells_in_the_ending": 1, "outer_planes_before_relaxing": "Nb, Nb at 2.3 Å", "note": "The lattice lengths are the unstrained crystal's, and the bare levels the strained film's.", "bare_work_function_eV": 4.65}, "fit": "6 cells of Nb(110) on 2 of YPt₃(110), with [1-1-1] along [1-10], in 47.3 Å² and 62 atoms; the film is strained by +1.3% and +1.3% in the plane and −2.1% along its normal", "values": {"work_of_separation_J_per_m2": 5.05, "shortest_distance_across_A": 2.6, "contact_potential_eV": -0.26}, "standard_errors": {}, "definitions": {"work_of_separation_J_per_m2": "The energy to part the interface into two relaxed slabs, with the film still strained.", "shortest_distance_across_A": "The shortest distance between an atom of the substrate and one of the film.", "contact_potential_eV": "The film's work function less the substrate's, on the bare faces that join."}, "search": ["the learned potential PET-MAD, with D3's dispersion, relaxed 30 placings of 3 pairs of endings, and has a work of separation of 5.23 J/m² for this one", "YPt₃ ends, before relaxing and in one cell of its face, in Pt₂, YPt at 1.4 Å, Pt₂ at 2.9 Å"], "other_endings": ["in the same DFT with YPt₃ ending in Pt, YPt at 1.4 Å, Pt₂ at 2.9 Å (the cut goes through a plane of Pt₂, and leaves it partly filled, with Pt), which ranks 0.81 J/m² behind: contact potential +0.34 eV and work of separation 4.29 J/m², with a bare work function of 4.31 eV for YPt₃ and Nb–Pt nearest across (its joined cell's furthest atom, of Pt, moved 2.58 Å; less sure, for a rearranged joined cell and a rearranged bare slab)"], "bonding": "shortest distance across 2.60 Å (Nb–Pt, the film's atom first); contacts within 1.17 times their covalent radii and 0.7 Å of both atoms' shortest: Nb–Pt 25.4 per nm² at 2.60–2.82 Å", "structure": {"cell_A": [[0.0, 5.782, 0.0], [-8.176, 0.0, 0.0], [0.0, 0.0, 34.56]], "symbols": "Y Pt Pt Pt Y Pt Pt Pt Y Pt Pt Pt Y Pt Pt Pt Y Pt Pt Pt Y Pt Pt Pt Y Pt Pt Pt Y Pt Pt Pt Nb Nb Nb Nb Nb Nb Nb Nb Nb Nb Nb Nb Nb Nb Nb Nb Nb Nb Nb Nb Nb Nb Nb Nb Nb Nb Nb Nb Nb Nb", "substrate_atoms": 32, "positions_from_the_learned_potential_A": [[-4.09, 0.0, 6.69], [-4.09, 2.89, 6.9], [-2.05, 1.42, 8.04], [-2.04, 4.36, 8.04], [-4.09, 2.89, 9.63], [-4.09, 0.0, 9.53], [-2.04, 4.35, 11.05], [-2.04, 1.44, 11.05], [-4.09, 0.0, 12.49], [-4.09, 2.89, 12.48], [-2.03, 1.47, 13.94], [-2.03, 4.34, 13.94], [-4.08, 2.89, 15.34], [-4.08, 5.78, 15.38], [-2.08, 4.56, 16.77], [-2.11, 1.51, 16.77], [-0.01, 0.0, 6.69], [-8.18, 2.89, 6.9], [-6.13, 1.42, 8.04], [-6.13, 4.36, 8.04], [-0.0, 2.89, 9.63], [-8.18, 0.0, 9.53], [-6.13, 4.35, 11.05], [-6.13, 1.44, 11.05], [-8.18, 5.78, 12.5], [-8.18, 2.89, 12.52], [-6.15, 1.44, 13.94], [-6.15, 4.31, 13.94], [-8.18, 2.89, 15.46], [-8.18, 5.78, 15.45], [-6.06, 4.26, 16.76], [-6.1, 1.22, 16.76], [-4.09, 4.32, 27.87], [-5.45, 3.36, 25.69], [-4.08, 4.33, 23.38], [-5.42, 3.41, 21.06], [-4.08, 4.34, 18.69], [-6.81, 5.29, 27.87], [-8.17, 4.33, 25.69], [-6.81, 5.29, 23.38], [-8.18, 4.33, 21.13], [-6.84, 5.49, 18.91], [-1.36, 0.47, 27.87], [-2.72, 5.29, 25.69], [-1.35, 0.47, 23.38], [-2.75, 5.25, 21.07], [-1.34, 0.28, 18.92], [-4.09, 1.43, 27.87], [-5.45, 0.47, 25.69], [-4.08, 1.44, 23.38], [-5.42, 0.51, 21.06], [-4.09, 1.43, 18.69], [-6.81, 2.4, 27.87], [-8.17, 1.44, 25.69], [-6.81, 2.4, 23.38], [-8.17, 1.44, 21.13], [-6.81, 2.6, 18.86], [-1.36, 3.36, 27.87], [-2.72, 2.4, 25.69], [-1.35, 3.36, 23.38], [-2.76, 2.36, 21.06], [-1.37, 3.17, 18.87]], "relaxed_positions_A": [[-4.09, 0.0, 6.69], [-4.09, 2.89, 6.9], [-2.05, 1.42, 8.04], [-2.04, 4.36, 8.04], [-4.09, 2.89, 9.63], [-4.09, 0.0, 9.53], [-2.04, 4.35, 11.05], [-2.04, 1.44, 11.05], [-4.09, -0.0, 12.47], [-4.09, 2.89, 12.49], [-2.03, 1.46, 13.94], [-2.03, 4.33, 13.94], [-4.09, 2.89, 15.33], [-4.09, 5.78, 15.35], [-2.09, 4.58, 16.76], [-2.13, 1.54, 16.76], [-0.01, 0.0, 6.69], [-8.18, 2.89, 6.9], [-6.13, 1.42, 8.04], [-6.13, 4.36, 8.04], [-0.0, 2.89, 9.63], [-8.18, 0.0, 9.53], [-6.13, 4.35, 11.05], [-6.13, 1.44, 11.05], [-8.18, 5.78, 12.49], [-8.18, 2.89, 12.53], [-6.14, 1.45, 13.94], [-6.14, 4.32, 13.94], [-8.18, 2.89, 15.45], [-8.18, 5.78, 15.43], [-6.05, 4.24, 16.76], [-6.08, 1.2, 16.76], [-4.09, 4.33, 27.86], [-5.45, 3.37, 25.68], [-4.09, 4.33, 23.37], [-5.42, 3.4, 21.1], [-4.09, 4.35, 18.71], [-6.82, 5.29, 27.86], [-8.18, 4.33, 25.68], [-6.81, 5.3, 23.37], [-8.17, 4.33, 21.16], [-6.85, 5.43, 18.93], [-1.37, 0.47, 27.86], [-2.73, 5.3, 25.68], [-1.36, 0.48, 23.37], [-2.75, 5.27, 21.1], [-1.33, 0.35, 18.93], [-4.09, 1.44, 27.86], [-5.45, 0.48, 25.68], [-4.09, 1.44, 23.37], [-5.43, 0.51, 21.1], [-4.09, 1.43, 18.71], [-6.82, 2.4, 27.86], [-8.18, 1.44, 25.68], [-6.81, 2.41, 23.37], [-8.18, 1.45, 21.16], [-6.81, 2.53, 18.87], [-1.37, 3.36, 27.86], [-2.73, 2.4, 25.68], [-1.36, 3.37, 23.37], [-2.76, 2.38, 21.1], [-1.37, 3.24, 18.87]], "largest_force_eV_per_A": 0.011}, "run_times": ["structure search with the learned potential PET-MAD and D3 (62 atoms): 180 s on 16 vCPUs (AMD EPYC).", "r²SCAN+rVV10 relaxation of a slab in our DFT code, 5 runs (30 to 62 atoms): 32 to 343 s each on 16 vCPUs (AMD EPYC, Intel Xeon).", "r²SCAN+rVV10 single point of a slab in our DFT code, 5 runs (30 to 62 atoms): 23 to 95 s each on 16 vCPUs (AMD EPYC)."]}